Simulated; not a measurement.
{"formula": "La2IrPd", "space_group": "Amm2", "property": "optical response and colour of a metal", "method": {"name": "r²SCAN", "program": "dft", "known_error": "In our tests on 21 metals, its reflectance near 633 nm missed the measured one by 4 percentage points in the median, but by 19 to 28 in copper, TiN and AuAl₂, and in an earlier test by 38 in VN."}, "notes": ["The spectrum is that of independent particles, without local fields or spin–orbit coupling. The free electrons' damping isn't calculated, but taken as 0.1 eV. The transitions between bands are smeared by 0.1 eV, and their lifetimes, which would smooth peaks and dips, are left out.", "A reflectance is a flat surface's at normal incidence, and the colour is that of its mirror reflection in daylight. They and ε are means over polarisations. The film is free-standing and has that mean ε, and the sunlight is AM1.5G. The sphere is far smaller than the wavelength, and a value for a range is a mean over photon energy.", "r²SCAN misplaces the f levels of La, so the transitions from or to them are unreliable.", "The lowest plasmon is taken as the first energy at which ε₁ rises through zero with an ε₂ under 2, or under 5 if that zero is sharp. The strongest peak of energy loss can lie far higher. Over 8 eV ε₁ often grazes zero, so the plasmon can be many eV wide, and another zero could have counted. Its energy hasn't been tested against measurement."], "caution": "The crystal's structure or ground state is in some doubt; see the notes after the results.", "values": {"unscreened_plasma_energy_of_free_electrons_eV": 4.45, "least_unscreened_plasma_energy_over_polarisations_eV": 3.97, "polarisation_of_plasmon_and_onset": "along a", "lowest_plasmon_eV": 10.77, "interband_onset_eV": null, "reflectance_percent": {"450 nm": 53, "550 nm": 54, "633 nm": 55, "650 nm": 54}, "permittivity_at_633_nm": {"ε1": 4.2, "ε2": 24}, "interband_ε2": {"0.5 eV": 28, "0.75 eV": 16, "1 eV": 15, "1.25 eV": 22, "1.5 eV": 24, "2 eV": 24, "3 eV": 16, "5 eV": 7.7}, "colour_CIELAB": {"L*": 79, "a*": 0, "b*": 2, "C*": 2}, "sunlight_absorbed_by_an_opaque_piece_percent": 45, "daylight_through_a_10_nm_film_percent": 20, "width_of_hyperbolic_range_eV": 0.0, "absorption_of_a_small_sphere_in_water_um2_per_um3": {"400 to 700 nm": 13, "700 to 1350 nm": 5.1}, "mean_interband_ε2_from_800_to_2500_nm": 20}, "structure": {"cell": {"a": 4.445, "b": 3.998, "c": 11.072}, "sites": [["La", "2a", 0, 0, 0], ["La", "2b", 0.5, 0, 0.2742], ["Ir", "2a", 0, 0, 0.7327], ["Pd", "2b", 0.5, 0, 0.5542]], "relaxed_in": "r²SCAN", "starting_structure": "a calculated one from the Open Quantum Materials Database"}, "ground_state": {"method": "r²SCAN", "program": "dft", "energy_above_hull_meV_per_atom": 23, "magnetic_order": "none"}, "notes_on_the_results": {"notes": ["The free electrons' plasma energy is 4.45 eV (4.7 along a, 4.6 along b and 4.0 along c). The plasmon is given for light polarised along a, where the crystal conducts best. That polarisation's ε₁ first rises through zero at 0.92 eV, but with an ε₂ of 19 that is too damped to count as a plasmon. The lowest zero that is sharp, or has little loss, is the plasmon at 10.77 eV.", "Up to 8 eV, the mean ε₂ of the transitions between bands has a local peak of 24 at 1.6 eV. For light polarised along a, the ε₂ of the transitions between bands is already over 1 at 0.3 eV, the lowest energy that is looked at, so no onset is given. A clear window, in which it stays under 1 just above the plasmon, is looked for only where the plasmon lies under 5 eV.", "At 633 nm, depending on the polarisation, it reflects 56% along a, 54% along b and 54% along c, a contrast of 2 points.", "The absorption of a small sphere of it in water has no strong, clear peak between 0.5 and 5 eV, but rises to 69 μm² per μm³ by 5 eV. The sphere's plasmon needs ε₁ near −3.5 and a small ε₂.", "From 2.08 eV to 2.70 eV, ε₁ is negative for one polarisation and positive for another, and that is the widest of several such stretches. But to count as hyperbolic it has to be larger in size than ε₂ in both, and no such range is 0.05 eV wide. Within that stretch it comes nearest at 2.33 eV, where ε is −2.0 + 21i along a, 0.74 + 18i along b and 2.2 + 23i along c.", "The remaining notes are on the crystal's structure and ground state.", "The crystal lies 23 meV per atom above another structure of this formula, one from OQMD in space group P2_1/m."]}, "run_times": {"this_property": ["r²SCAN single point with independent-particle optics (4 atoms, 576 k-points, 93 bands, k·p interpolation between the k-points): 1.9 min on 4 vCPUs (AMD EPYC)."]}}